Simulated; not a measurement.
{"material": "amorphous CaMgSi₂O₆", "defect": "Cu in place of Mg", "method": "These results are calculated by density functional theory, in the hybrid HSE06 unless a key names another functional. The film is modelled by 6 periodic cells, with no surface, which were chosen from 8 for a low energy, a wide gap and few dangling bonds. First the learned potential PET-MAD-S 1.6 quenched them from the melt at about 70 K/ps, with springs to keep hot anions from pairing. r²SCAN then aged each by keeping whichever of over 100 local disturbances lowered it, and r²SCAN+rVV10 relaxed it to zero stress. Plain r²SCAN then relaxed its atoms once more. Each site is a random Mg atom of a cell. The film only relaxes about the defect, and isn't melted or annealed with it, so an impurity that was there during growth may be bonded otherwise. Our plane-wave PAW DFT code relaxed each charge at fixed volume and spin, first in r²SCAN (500 eV) from distorted starts and from the neighbouring charges' structures, and then in HSE06 (450 eV) from the best of those, at the k-point (¼, ¼, ¼), with Γ too for the band edges. Spin–orbit coupling and zero-point motion are left out. Charged cells have Kumagai and Oba's correction, and vertical levels that of Gake et al., both in our own code, with the film's dielectric constants from perturbation theory in r²SCAN, at Γ in one to three of its cells.", "known_error": "In our tests, mostly on vacancies, H and main-group guests in oxides and nitrides, a site's thermodynamic level in HSE06 moved by 0.05 eV in VASP at the same structures (root mean square), by 0.2 in a cell four times as large, and by 0.2 with 60% more starts, which moved a mean of six sites by 0.1. Most hardly moved, and a few by 1 eV or more. Those starts moved HSE06's vertical levels by 0.4 eV, and formation energies in both HSE06 and r²SCAN by 0.2, apart from two sites in Si₃N₄. Where we compared them, HSE06's gaps of such cells lay from about 1.5 eV under measured ones (SiO₂ and AlN) to about 1 over (Nb₂O₅), so whether a level near an edge is in a real film's gap isn't settled.", "check_against_measurements": "In HSE06, eleven vertical levels in amorphous oxides were 0.9 eV from measured absorption, photoemission and detrapping energies (root mean square), which misses our bar of 0.6, though an absorption also has the attraction that these leave out. The error in a change was 1.2 eV, against 2.1 for predicting none. HSE06's thermodynamic levels in two silicate glasses failed against redox potentials in melts: under 80% of pairs were in order, and changes were worse than predicting none. A melt compensates each charge and these cells don't, and the errors follow the defect's charge, by about 1 eV for each unit.", "warnings": ["Some of these results are doubtful; see the notes after them."], "definitions": "A level is the Fermi level at which two relaxed charges are equal in energy, whatever barrier lies between them. A vertical level keeps the atoms of its first charge, and has no attraction between electron and hole. Each method's edges are its own highest filled and lowest empty levels of the same cell with nothing added. They can be tail states, and they and the film's own traps can lie on the miscoordinated atoms that a fast quench leaves. U is the level at which a charge gains an electron less that at which it loses one. It is given only at sites where every carrier is on or beside the defect, and the spin on the Cu changes in both steps with no bond between anions made or broken, so its mean needn't be the difference of the mean levels. A carrier counts as spread if under about half of it lies in a sphere of 15 atoms' volume. So small a cell can't hold a shallow, hydrogen-like state. A state with no unpaired electron is spin-restricted. Each method has its own state of each charge, which is the lowest that it found, except that one with a spread carrier has to be 0.7 eV lower to count, and one with a carrier trapped elsewhere 0.5 eV. Charges that weren't tried can be lower, as the film itself can trap further carriers. A bond is any contact within 0.45 Å of the covalent radii's sum that no third atom bridges at over 80°. Formation energies have the Fermi level at the method's own valence edge, and exchange atoms with fcc Cu and hcp Mg. They leave out what the glass itself gained, where undoing the defect shows a gain. If the Cu held all the change, its formal valence would be the charge plus 2. An atom's spin or share is that in its Voronoi cell.", "charges_tried": ["+1", "0", "−1"], "site": "4 of 6", "place_angstrom": [4.81, 8.85, 3.71], "bonds_of_the_Mg_that_was_there_in_r2scan": "O at 1.94, O at 1.97, O at 2.07, O at 2.13 Å", "the_host_cells_atoms_by_number_of_bonds_in_r2scan": {"Ca": {"4": 1, "5": 4, "6": 5, "7": 1}, "Mg": {"4": 4, "5": 7}, "O": {"2": 11, "3": 42, "4": 13}, "Si": {"4": 22}}, "structure_before_relaxing_made_from_the_r2scan_host": {"lattice_angstrom": [[11.343, 0.057, 0.0], [0.058, 11.395, -0.251], [0.002, -0.251, 11.017]], "positions_angstrom": {"Ca1": [9.74, 6.08, 0.68], "Ca2": [1.44, 9.0, 1.91], "Ca3": [11.19, 1.5, 0.93], "Ca4": [4.5, 10.81, 10.81], "Ca5": [0.21, 0.05, 8.86], "Ca6": [8.15, 11.49, 0.77], "Ca7": [9.05, 7.03, 7.7], "Ca8": [1.34, 5.03, 6.25], "Ca9": [0.21, 9.25, 5.75], "Ca10": [2.11, 8.41, 9.28], "Ca11": [7.04, 3.96, 7.82], "Mg12": [3.74, 5.8, 9.01], "Mg13": [7.91, 10.16, 3.95], "Mg14": [3.26, 5.92, 3.61], "Mg15": [9.3, 4.92, 5.45], "Mg16": [9.92, 8.51, 2.74], "Mg17": [0.44, 1.42, 6.07], "Mg18": [5.78, 10.56, 5.86], "Mg19": [6.53, 6.47, 10.33], "Mg20": [8.89, 1.42, 6.71], "Mg21": [1.49, 4.46, 1.99], "O22": [7.47, 6.78, 0.96], "O23": [4.05, 0.11, 7.02], "O24": [3.57, 7.67, 4.69], "O25": [5.44, 8.32, 1.81], "O26": [10.06, 6.49, 2.91], "O27": [6.92, 4.57, 10.05], "O28": [2.56, 3.84, 10.06], "O29": [3.42, 5.03, 5.41], "O30": [4.75, 4.61, 7.83], "O31": [10.92, 6.21, 5.46], "O32": [5.63, 3.71, 1.12], "O33": [6.56, 8.8, 4.92], "O34": [6.45, 6.7, 3.52], "O35": [0.39, 4.38, 8.64], "O36": [10.54, 2.35, 7.45], "O37": [7.89, 1.87, 8.32], "O38": [1.27, 5.61, 3.55], "O39": [9.58, 3.29, 9.74], "O40": [10.47, 1.43, 4.28], "O41": [5.53, 6.78, 6.14], "O42": [3.65, 10.11, 8.99], "O43": [7.43, 2.06, 10.84], "O44": [8.14, 2.99, 5.79], "O45": [3.64, 2.12, 0.51], "O46": [9.16, 1.87, 1.98], "O47": [3.39, 4.06, 2.4], "O48": [4.75, 1.64, 2.66], "O49": [0.55, 2.86, 2.51], "O50": [8.25, 4.25, 1.33], "O51": [5.83, 3.97, 5.58], "O52": [7.99, 6.36, 5.69], "O53": [10.79, 8.42, 0.98], "O54": [7.26, 7.77, 9.12], "O55": [0.44, 4.94, 0.38], "O56": [0.19, 9.43, 9.8], "O57": [8.95, 9.34, 10.53], "O58": [3.76, 1.79, 8.99], "O59": [10.05, -0.2, 7.14], "O60": [1.87, 9.71, 7.22], "O61": [0.37, 11.12, 2.07], "O62": [9.4, 8.78, 6.39], "O63": [0.48, 3.27, 5.21], "O64": [9.35, 4.74, 7.53], "O65": [9.61, 0.71, 10.24], "O66": [6.88, 0.03, 2.92], "O67": [7.95, 10.09, 8.19], "O68": [0.39, 8.13, 3.78], "O69": [3.7, 2.67, 6.44], "O70": [9.69, 3.85, 3.65], "O71": [7.8, 11.01, 5.81], "O72": [1.39, 1.41, 10.32], "O73": [9.86, 10.29, 3.7], "O74": [3.15, 7.07, 1.95], "O75": [4.8, 10.76, 4.0], "O76": [4.46, 9.12, 6.64], "O77": [3.15, 6.99, 7.43], "O78": [3.3, 9.18, 0.49], "O79": [0.87, 11.1, 4.72], "O80": [4.62, 6.76, 10.58], "O81": [1.92, 6.23, 9.69], "O82": [7.18, 3.17, 3.38], "O83": [6.55, 10.14, 10.45], "O84": [10.15, 7.13, 9.7], "O85": [6.02, 1.45, 4.98], "O86": [7.99, 8.73, 2.59], "O87": [1.72, 1.22, 7.45], "Si88": [7.59, 9.28, 9.56], "Si89": [6.81, 2.87, 4.91], "Si90": [11.33, 6.6, 3.91], "Si91": [7.01, 3.84, 0.29], "Si92": [8.66, 1.89, 9.73], "Si93": [5.57, 0.62, 3.62], "Si94": [11.11, 11.32, 3.56], "Si95": [3.27, 1.5, 7.45], "Si96": [4.08, 7.52, 6.23], "Si97": [11.07, 2.92, 3.87], "Si98": [1.23, 4.84, 10.01], "Si99": [3.4, 10.12, 7.42], "Si100": [6.74, 7.16, 5.1], "Si101": [6.93, 7.59, 2.2], "Si102": [10.3, 3.69, 8.31], "Si103": [2.75, 2.22, 10.19], "Si104": [4.34, 2.96, 1.75], "Si105": [8.82, 10.2, 6.83], "Si106": [4.09, 7.81, 0.89], "Si107": [10.4, 8.53, 10.46], "Si108": [8.59, 3.21, 2.57], "Si109": [4.38, 4.15, 6.32], "Cu110": [4.81, 8.85, 3.71]}}, "gap_in_hse06_ev": 5.76, "gap_in_r2scan_ev": 4.65, "levels": [{"charges": "+1/0", "above_valence_edge_in_hse06_ev": -0.06, "below_conduction_edge_in_hse06_ev": 5.83, "above_valence_edge_in_r2scan_ev": -0.29, "notes_on_hse06": ["Here it lies below the valence edge, so charge +1 is at best metastable."]}, {"charges": "0/−1", "above_valence_edge_in_hse06_ev": 1.85, "below_conduction_edge_in_hse06_ev": 3.92, "above_valence_edge_in_r2scan_ev": 0.97}], "vertical_levels": [{"from_charge": "+1", "to_charge": "0", "above_valence_edge_in_hse06_ev": 1.43, "below_conduction_edge_in_hse06_ev": 4.33}, {"from_charge": "0", "to_charge": "−1", "above_valence_edge_in_hse06_ev": 4.23, "below_conduction_edge_in_hse06_ev": 1.54}, {"from_charge": "−1", "to_charge": "0", "above_valence_edge_in_hse06_ev": 0.29, "below_conduction_edge_in_hse06_ev": 5.48}], "u_by_charge_in_hse06_ev": {"0": 1.91}, "states_in_hse06": [{"charge": "+1", "unpaired_electrons": 0, "carriers": "on or beside the defect", "formation_energy_in_r2scan_ev": 4.9, "correction_included_in_hse06_ev": 0.24, "bonds_of_the_added_Cu": "O at 1.79, O at 1.85, O at 1.89, O at 2.06 Å", "other_minima": [{"uncorrected_energy_over_this_in_hse06_ev": -0.24, "unpaired_electrons": 2, "carriers": "some trapped elsewhere in the film"}, {"uncorrected_energy_over_this_in_hse06_ev": 0.27, "unpaired_electrons": 0}], "unpaired_electrons_tried_in_either_method": [0, 2], "starts": {"HSE06": 3, "r²SCAN": 24}, "largest_force_ev_per_angstrom": 0.013, "relaxed_positions_of_atoms_that_moved_over_0.15_angstrom": {"Ca2": [1.61, 8.74, 1.98], "Ca3": [10.89, 2.39, 0.43], "Ca4": [4.64, 10.81, 10.96], "Ca5": [0.33, -0.12, 9.02], "Ca6": [8.23, 11.27, 1.03], "Ca7": [8.98, 7.19, 7.68], "Ca8": [1.14, 4.62, 6.27], "Ca9": [0.74, 8.6, 5.96], "Ca10": [2.39, 8.43, 9.41], "Ca11": [6.87, 4.0, 7.96], "Mg14": [3.0, 6.38, 3.91], "Mg15": [9.1, 4.75, 5.64], "Mg17": [0.03, 1.48, 6.27], "Mg18": [6.5, 9.94, 6.58], "Mg20": [8.59, 1.59, 6.66], "O22": [7.66, 6.89, 0.93], "O23": [3.35, 0.23, 6.56], "O24": [2.85, 7.97, 5.2], "O25": [5.61, 8.37, 1.56], "O28": [2.52, 3.79, 9.86], "O29": [3.12, 5.34, 5.6], "O31": [10.82, 6.01, 5.46], "O33": [7.18, 8.73, 5.26], "O34": [6.69, 6.88, 3.45], "O35": [0.24, 4.4, 8.6], "O36": [10.16, 2.94, 6.95], "O37": [7.72, 1.82, 8.34], "O39": [9.6, 3.11, 9.65], "O40": [10.6, 1.23, 4.26], "O41": [5.29, 7.02, 5.68], "O42": [3.94, 10.49, 8.9], "O44": [7.66, 3.12, 5.88], "O45": [3.88, 2.12, 0.17], "O47": [3.3, 3.8, 2.21], "O48": [4.85, 1.54, 2.33], "O49": [0.43, 2.81, 2.37], "O51": [5.39, 4.11, 5.16], "O52": [7.79, 6.2, 5.82], "O55": [0.43, 4.75, 0.28], "O56": [0.35, 9.31, 9.84], "O57": [9.1, 9.36, 10.43], "O58": [3.65, 1.8, 8.69], "O59": [10.08, 0.28, 7.34], "O60": [1.96, 9.74, 7.47], "O61": [1.42, 10.94, 2.99], "O62": [9.96, 9.05, 6.69], "O63": [0.71, 2.96, 5.03], "O64": [9.02, 4.96, 7.81], "O66": [6.63, -0.17, 3.17], "O68": [0.3, 7.99, 3.84], "O69": [3.32, 2.91, 6.31], "O70": [9.66, 3.64, 3.81], "O71": [8.09, 11.07, 5.8], "O73": [10.08, 10.26, 3.44], "O74": [3.27, 7.14, 2.1], "O75": [4.12, 11.01, 3.7], "O76": [4.58, 9.4, 6.6], "O77": [3.58, 7.31, 7.76], "O79": [0.84, 10.95, 5.24], "O83": [6.74, 10.3, 10.45], "O85": [5.69, 1.54, 4.9], "O86": [8.08, 8.94, 2.47], "O87": [1.36, 1.58, 7.57], "Si89": [6.47, 2.97, 4.82], "Si90": [11.21, 6.45, 3.92], "Si92": [8.52, 1.77, 9.71], "Si93": [5.31, 0.62, 3.6], "Si94": [11.32, 11.15, 3.81], "Si95": [2.9, 1.7, 7.27], "Si96": [4.01, 7.79, 6.3], "Si97": [11.1, 2.75, 3.79], "Si99": [3.45, 10.31, 7.41], "Si101": [7.03, 7.76, 2.12], "Si102": [10.08, 3.86, 8.28], "Si103": [2.78, 2.18, 10.03], "Si104": [4.38, 2.9, 1.54], "Si105": [9.16, 10.41, 6.89], "Si109": [4.18, 4.32, 6.21], "Cu110": [2.53, 11.15, 4.51]}}, {"charge": "0", "unpaired_electrons": 1, "carriers": "on or beside the defect", "lowest_of_the_charges_tried_at_fermi_levels": "below 1.85 eV", "formation_energy_in_r2scan_ev": 4.62, "bonds_of_the_added_Cu": "O at 1.79, O at 1.92, O at 1.97 Å", "atoms_with_most_spin": [{"atom": "Cu110", "spin": 0.71}, {"atom": "O61", "spin": 0.13, "from_the_added_atom_angstrom": 2.0, "bonds": "Si at 1.63, Cu at 1.97, Ca at 2.35 Å"}], "other_minima": [{"uncorrected_energy_over_this_in_hse06_ev": 0.13, "unpaired_electrons": 1}], "unpaired_electrons_tried_in_either_method": [1], "starts": {"HSE06": 2, "r²SCAN": 18}, "largest_force_ev_per_angstrom": 0.031, "relaxed_positions_of_atoms_that_moved_over_0.15_angstrom": {"Ca2": [1.52, 8.67, 1.88], "Ca3": [10.88, 2.38, 0.45], "Ca4": [4.67, 10.74, 11.09], "Ca5": [0.42, -0.14, 9.03], "Ca6": [8.3, 11.25, 1.01], "Ca8": [1.19, 4.56, 6.23], "Ca9": [0.84, 8.75, 5.89], "Ca10": [2.43, 8.43, 9.42], "Mg14": [3.04, 6.34, 3.94], "Mg15": [9.14, 4.75, 5.58], "Mg17": [0.21, 1.32, 6.21], "Mg18": [6.51, 9.97, 6.55], "Mg20": [8.75, 1.53, 6.66], "O23": [3.84, 0.25, 6.91], "O24": [2.91, 7.9, 5.24], "O25": [5.57, 8.33, 1.61], "O26": [9.98, 6.36, 2.92], "O27": [7.04, 4.65, 10.06], "O29": [3.2, 5.23, 5.58], "O31": [10.83, 5.95, 5.46], "O32": [5.66, 3.88, 1.04], "O33": [7.15, 8.72, 5.25], "O34": [6.63, 6.8, 3.49], "O36": [10.35, 2.79, 7.03], "O39": [9.63, 3.1, 9.66], "O40": [10.55, 1.21, 4.22], "O41": [5.32, 6.95, 5.78], "O42": [3.93, 10.36, 9.09], "O44": [7.85, 3.06, 5.84], "O45": [3.78, 2.12, 0.34], "O47": [3.38, 3.86, 2.34], "O48": [5.06, 1.64, 2.33], "O49": [0.48, 2.78, 2.37], "O51": [5.55, 4.03, 5.37], "O52": [7.82, 6.19, 5.83], "O55": [0.4, 4.76, 0.35], "O56": [0.37, 9.26, 9.86], "O57": [9.11, 9.33, 10.41], "O58": [3.69, 1.91, 8.86], "O59": [10.18, 0.16, 7.34], "O60": [2.06, 9.79, 7.47], "O61": [1.1, 10.88, 2.55], "O62": [9.98, 8.97, 6.66], "O63": [0.74, 2.89, 5.0], "O64": [9.13, 4.87, 7.73], "O66": [6.77, -0.16, 3.09], "O67": [8.0, 10.02, 8.04], "O68": [0.29, 7.97, 3.83], "O69": [3.39, 2.85, 6.4], "O70": [9.71, 3.64, 3.76], "O71": [8.15, 11.03, 5.8], "O73": [9.94, 10.24, 3.41], "O74": [3.24, 7.07, 2.11], "O75": [4.23, 11.07, 3.53], "O76": [4.65, 9.29, 6.75], "O77": [3.52, 7.21, 7.8], "O79": [0.87, 10.9, 4.97], "O80": [4.6, 6.62, 10.69], "O83": [6.76, 10.26, 10.45], "O85": [5.84, 1.49, 4.88], "O86": [8.04, 8.83, 2.49], "O87": [1.54, 1.35, 7.53], "Si89": [6.59, 2.92, 4.85], "Si90": [11.22, 6.43, 3.94], "Si92": [8.54, 1.77, 9.69], "Si94": [11.24, 11.12, 3.64], "Si95": [3.09, 1.62, 7.39], "Si96": [4.03, 7.73, 6.38], "Si97": [11.11, 2.71, 3.77], "Si99": [3.58, 10.31, 7.54], "Si102": [10.18, 3.79, 8.27], "Si104": [4.43, 2.96, 1.6], "Si105": [9.2, 10.33, 6.88], "Si107": [10.51, 8.41, 10.43], "Si109": [4.23, 4.27, 6.3], "Cu110": [2.48, 11.07, 3.94]}}, {"charge": "−1", "unpaired_electrons": 0, "carriers": "on or beside the defect", "lowest_of_the_charges_tried_at_fermi_levels": "above 1.85 eV", "formation_energy_in_r2scan_ev": 5.59, "correction_included_in_hse06_ev": 0.13, "bonds_of_the_added_Cu": "O at 1.85, O at 1.85, Ca at 3.38 Å", "unpaired_electrons_tried_in_either_method": [0, 2], "starts": {"HSE06": 1, "r²SCAN": 31}, "largest_force_ev_per_angstrom": 0.032, "relaxed_positions_of_atoms_that_moved_over_0.15_angstrom": {"Ca4": [4.65, 10.64, 10.96], "Ca6": [8.22, 11.38, 0.91], "Ca7": [8.96, 7.21, 7.64], "Ca8": [1.18, 5.02, 6.23], "Ca9": [0.63, 8.93, 5.73], "Ca10": [2.28, 8.37, 9.4], "Mg12": [3.77, 5.67, 9.14], "Mg14": [3.05, 6.21, 3.9], "Mg15": [9.1, 4.97, 5.5], "Mg17": [0.25, 1.41, 6.17], "Mg18": [5.74, 10.36, 5.71], "O22": [7.6, 6.86, 0.92], "O24": [2.57, 7.58, 5.35], "O25": [5.56, 8.37, 1.56], "O29": [3.24, 4.99, 5.51], "O31": [10.75, 6.17, 5.38], "O33": [6.83, 8.84, 5.08], "O34": [6.65, 6.81, 3.42], "O36": [10.4, 2.53, 7.36], "O40": [10.62, 1.35, 4.3], "O41": [5.1, 6.91, 5.53], "O42": [3.85, 10.1, 9.06], "O44": [8.02, 3.1, 5.85], "O47": [3.32, 3.96, 2.3], "O51": [5.7, 4.04, 5.45], "O52": [7.68, 6.34, 5.83], "O59": [10.18, -0.01, 7.08], "O60": [1.93, 9.78, 7.41], "O62": [9.74, 8.87, 6.32], "O64": [9.26, 4.88, 7.59], "O67": [8.26, 9.98, 8.14], "O68": [0.29, 8.07, 3.69], "O71": [7.94, 11.06, 5.81], "O73": [9.88, 10.32, 3.55], "O74": [3.23, 7.13, 2.17], "O75": [4.66, 10.92, 4.04], "O77": [3.51, 7.08, 7.81], "O79": [1.0, 10.91, 4.6], "O80": [4.57, 6.59, 10.73], "O83": [6.73, 10.31, 10.36], "O86": [8.02, 8.9, 2.45], "Si90": [11.19, 6.55, 3.85], "Si96": [3.85, 7.57, 6.33], "Si100": [6.63, 7.24, 5.0], "Si101": [6.98, 7.73, 2.11], "Si105": [9.05, 10.26, 6.74], "Cu110": [2.82, 10.97, 4.26]}}], "notes_on_the_results": {"warnings": ["HSE06 often shares a hole between two O in silica, as at five of our six sites of Al there, where spin resonance finds it on one."]}}